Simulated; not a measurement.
{"formula": "Nd7MnBr12", "space_group": "R-3", "property": "Bader charges", "method": {"name": "r²SCAN+rVV10, with Bader's analysis of the density", "program": "our DFT code", "known_error": "In our tests on ten compounds of lanthanides with 4f in the core, our DFT code's charge on the lanthanide was 0.03 to 0.08 e higher than VASP's, and no other element's differed by more."}, "notes": ["Sites are numbered by element in the order of the structure's list, and are given only where an element's atoms differ by 0.05 e or more.", "A Bader charge is not an oxidation state: in a salt it's usually smaller, and in an alloy it also counts how the atoms share the space.", "Our own script averages the atoms' charges, and gives any maximum of the density on a bond between two like atoms of a non-metal or metalloid to those atoms.", "The remaining notes are on the crystal's structure and ground state.", "Nd is calculated as trivalent, with its 4f electrons held in the core, so their moment and levels are left out. Its PAW file is pslibrary's, regenerated with an added f projector that was set by agreement with VASP.", "Nd is really divalent in salts such as its diiodide, but is held trivalent here. So this crystal may really lie above a mixture that holds Nd²⁺.", "Without a U, the gap in r²SCAN+rVV10 of a compound with moments on an open d shell can be several times too narrow.", "r²SCAN+rVV10 can choose the wrong magnetic order, or give one to a crystal that really has none."], "structure": {"cell": {"a": 15.002, "c": 10.356}, "sites": [["Nd", "3a", 0, 0, 0], ["Nd", "18f", 0.0463, 0.1696, 0.3478], ["Mn", "3b", 0, 0, 0.5], ["Br", "18f", 0.02, 0.5883, 0.1634], ["Br", "18f", 0.0495, 0.1806, 0.843]], "relaxed_in": "r²SCAN+rVV10", "starting_structure": "a calculated one from the Alexandria database"}, "values": {"mean_charges_e": {"Nd": 1.59, "Mn": -2.24, "Br": -0.74}, "charges_of_unlike_sites_e": {"Nd1": 1.95, "Nd2": 1.53}, "mean_basin_volumes_Å3": {"Nd": 21.9, "Mn": 33.0, "Br": 39.7}}, "ground_state": {"method": "r²SCAN+rVV10", "program": "our DFT code", "energy_above_hull_meV_per_atom": 36, "magnetic_order_without_4f_moments": "antiferromagnetic", "kind_of_order_is_decided_in_this_method": false}, "run_times": {"this_property": ["Our DFT code, r²SCAN+rVV10 single point with Bader charges (40 atoms, 81 k-points, spin-polarised): 76 s on 16 vCPUs (AMD EPYC)."]}}